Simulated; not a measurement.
{"formula": "Ba2DySbO6", "space_group": "Fm-3m", "property": "refractive index and optical absorption", "method": {"name": "r²SCAN by independent particles, moved to HSE06's gap, without excitons, local fields, phonons or spin–orbit coupling", "program": "our DFT code"}, "notes": ["If p, d or f levels of Sb form a band edge, spin–orbit coupling mixes them, which can brighten a weak or forbidden transition, though not one that parity forbids. The 4f electrons of Dy are held in the core, so every transition from or to them is missing, and the real crystal can absorb light below these onsets.", "The remaining notes are on the crystal's structure and ground state.", "Dy is calculated as trivalent, with its 4f electrons held in the core, so their moment and levels are left out. Its PAW file is pslibrary's, regenerated with an added f projector that was set by agreement with VASP.", "The gap in r²SCAN is usually too narrow, but the 4f levels that are left out, above all Pr's and Tb's, can really lie inside a wide gap, and make the real one narrower still.", "The ground state's values with spin–orbit coupling are our DFT code's without it, plus the changes that VASP finds in r²SCAN, since our DFT code can't add it with our PAW files that hold 4f electrons in the core."], "values": {"refractive_index_at_long_wavelengths": 1.93, "electronic_permittivity": 3.74, "refractive_index_at_589_nm": 1.96, "abbe_number": 46, "onset_of_direct_absorption_at_1_per_μm_eV": 6.18, "onset_above_band_gap_eV": 0.54, "onset_of_direct_absorption_at_10_per_μm_eV": 6.74, "direct_absorption_at_589_nm_per_μm": 0, "efficiency_of_an_ideal_solar_cell_0.5_μm_thick_by_direct_absorption_percent": 0.0}, "structure": {"cell": {"a": 8.434}, "sites": [["Ba", "8c", 0.25, 0.25, 0.25], ["Dy", "4a", 0, 0, 0], ["Sb", "4b", 0.5, 0.5, 0.5], ["O", "24e", 0.2639, 0, 0]], "relaxed_in": "r²SCAN", "starting_structure": "a measured one from the Crystallography Open Database"}, "ground_state": {"method": "r²SCAN", "program": "our DFT code", "energy_above_hull_meV_per_atom": 0, "magnetic_order_without_4f_moments": "none"}, "notes_on_the_results": {"notes": ["Every transition is moved up by 0.97 eV, which makes the least direct gap 5.64 eV, as in HSE06. That is also its band gap.", "The transition across r²SCAN's least direct gap, at Γ, is forbidden or nearly so: its Kane energy 2|p|²/m is under 0.01 eV. The first transition at that point whose mean Kane energy is 1 eV or more lies 0.54 eV higher.", "Direct absorption that is under 1 per μm, but can still matter in a thick piece, begins at the least direct gap of 5.64 eV.", "Up to 13 eV, the mean ε₂, smoothed, has peaks of 6.5 at 7.8 eV and 4.7 at 10.2 eV.", "The onsets share the error of HSE06's gap. In our tests on crystals other than halides to which it gave 4 to 6 eV, HSE06 missed 14 measured band gaps by 0.4 eV on average, nearly always too narrow, and 28 edges of absorption by as much, either way."], "on_the_method": {"known_error": "We have no test with 4f electrons held in the core, and in our tests on 54 other crystals with direct gaps over 1.2 eV, it missed the refractive index measured below the gap by 3% on average."}}, "run_times": {"this_property": ["Our DFT code, HSE06 single point with band energies (10 atoms, 4×4×4 k-mesh, bands at 1 k-point): 29 s on 16 vCPUs (AMD EPYC).", "Our DFT code, r²SCAN single point with independent-particle optics, 2 runs (10 atoms, 5×5×5 k-mesh): 5 s (1 k-point for the optics, 36 empty bands) and 86 s (47 empty bands) on 4 vCPUs (Intel Xeon).", "Together these used 14 vCPU-minutes."]}}